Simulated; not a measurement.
{"formula": "BaAgPb2F8", "space_group": "P-1", "property": "relaxed structure and formation energy", "method": {"name": "r²SCAN", "program": "dft", "known_error": "On oxides and halides in our tests, it missed measured formation enthalpies by 0.07 eV per atom and volumes by 1% on average. Its competing phases and elements may have used any of our builds. Put on one zero, their energies agreed within 0.13 meV per atom in nine of ten, but about one magnetic run in fifty ended in another state."}, "notes": ["A learned potential took the relaxation's first steps, and DFT finished it. No distortion of lower symmetry was looked for, except any that an order of spins or orbitals brings, so the crystal may be unstable against one.", "The values with spin–orbit coupling rest on a further run, with no atom moved and the spins started along c. All the others leave it out. In our tests on four compounds of Pb, formation energies lay 0.12 eV per atom below measured enthalpies on average without the coupling, and 0.03 below with it.", "The hull is built from a list of measured and predicted phases of these elements, in the same method. Most of those were relaxed by a learned potential and then loosely by DFT, which in a few left the potential's cell as it was.", "In our tests the cohesive energies of 22 transition metals missed by 0.4 eV per atom on average, and a compound carries its elements' errors in proportion.", "Without spin–orbit coupling, which lowers free atoms of Tl, Pb, Bi and Po, the cohesive energy is too high.", "A label such as F1 counts that element's sites, in the structure's order.", "The formation energy is relative to fcc Ag, bcc Ba, fcc Pb and F₂ molecules.", "Our list of phases has no other structure of this formula, so none was compared.", "Its gap is called direct or indirect in the zone of the magnetic cell, which is twice as large as the crystal's primitive cell and folds its bands.", "r²SCAN can choose the wrong magnetic order, or give one to a crystal that really has none."], "caution": "Some of these results are doubtful; see the notes after them.", "values": {"formation_energy_eV_per_atom": -2.637, "energy_above_hull_meV_per_atom": 42, "cohesive_energy_eV_per_atom": 4.1, "band_gap_eV": 1.19, "gap_is_direct": false, "least_direct_gap_eV": 1.22, "density_g_per_cm3": 6.47, "volume_Å3_per_atom": 17.37, "magnetic_order": "antiferromagnetic", "kind_of_order_is_decided_in_this_method": true, "net_moment_μB_per_formula_unit": 0.0, "formation_energy_with_spin_orbit_eV_per_atom": -2.575, "band_gap_with_spin_orbit_eV": 1.17, "dimensions_of_bonding": 3, "is_polar": false, "nearest_neighbours_Å": {"Ag–F": 2.09, "Pb–F": 2.38, "Ba–F": 2.6}, "neighbours": {"Ag": "4 F (2 at 2.09 and 2 at 2.14 Å) [AgF₄ square, angles 84 to 96°]", "Ba": "8 F at 2.60 to 2.69 Å [BaF₈ cube]", "Pb": "8 F at 2.38 to 2.92 Å [distorted PbF₈ cube]", "F1": "2 Pb at 2.38 and 2.46 Å and 1 Ba at 2.65 Å", "F2": "1 Ag at 2.09 Å, 1 Ba at 2.66 Å and 2 Pb at 2.67 and 2.92 Å", "F3": "1 Ag at 2.14 Å and 2 Pb at 2.44 and 2.74 Å", "F4": "2 Pb at 2.46 and 2.65 Å and 2 Ba at 2.60 and 2.69 Å"}, "lowest_mixture_of_other_formulas": [{"formula": "Ba2PbF8", "space_group": "Pnma", "share_of_atoms": 0.458, "formation_energy_eV_per_atom": -3.332, "structure_is_by_analogy": true}, {"formula": "PbF2", "space_group": "Fm-3m", "share_of_atoms": 0.375, "formation_energy_eV_per_atom": -2.557, "structure_is_from": "the Materials Project"}, {"formula": "AgF", "space_group": "P6_3/mmc", "share_of_atoms": 0.167, "formation_energy_eV_per_atom": -1.159, "structure_is_from": "our own calculations"}], "energy_above_that_mixture_meV_per_atom": 42}, "structure": {"cell": {"a": 4.274, "b": 5.918, "c": 8.282, "alpha": 86.66, "beta": 87.16, "gamma": 85.93}, "sites": [["Ag", "1a", 0, 0, 0], ["Ba", "1b", 0, 0, 0.5], ["Pb", "2i", 0.4845, 0.4935, 0.7589], ["F", "2i", 0.022, 0.3159, 0.26], ["F", "2i", 0.0517, 0.189, 0.7801], ["F", "2i", 0.4096, 0.7744, 0.9649], ["F", "2i", 0.4874, 0.2651, 0.4934]], "relaxed_in": "r²SCAN", "before_relaxation": {"source": "a calculated one from the Alexandria database", "space_group": "P-1", "cell": {"a": 4.349, "b": 6.024, "c": 8.415, "alpha": 86.42, "beta": 87.73, "gamma": 86.44}, "sites": [["Ag", "1a", 0, 0, 0], ["Ba", "1b", 0, 0, 0.5], ["Pb", "2i", 0.4777, 0.4926, 0.7567], ["F", "2i", 0.026, 0.3232, 0.2673], ["F", "2i", 0.0604, 0.1852, 0.7789], ["F", "2i", 0.3978, 0.7642, 0.9705], ["F", "2i", 0.494, 0.2633, 0.5001]]}}, "notes_on_the_results": {"notes": ["Through its 4 F, Ag shares edges with 2 Pb, and corners with 2 Ba and 4 Pb. Through its 8 F, Ba shares edges with 2 Ba and 8 Pb, and corners with 2 Ag. Through its 8 F, Pb shares edges with 1 Ag, 4 Ba and 4 Pb, and corners with 2 Ag.", "The AgF in the mixture lies 20 meV per atom below a measured form, which is in space group Fm-3m (COD 9008598).", "Without a U, the gap in r²SCAN of a compound with moments on an open d shell can be several times too narrow."]}, "run_times": {"relaxation_and_ground_state": ["The learned potential PET-MAD, first guess at the structure, which DFT may not use (12 atoms): 22 s on 4 vCPUs (Intel Xeon).", "r²SCAN single point, 2 runs (12 atoms): 8 s (96 k-points, light settings) and 11 s (48 k-points, spin-polarised) on 4 vCPUs (AMD EPYC).", "r²SCAN single point, 12 runs (spin-polarised): from 9 s (12 atoms, 96 k-points, light settings) to 35 s (12 atoms, 240 k-points) on 16 vCPUs (Intel Xeon), summing to 3.5 min.", "r²SCAN relaxation, 4 runs (spin-polarised): from 14 s (12 atoms, 216 k-points, 2 steps) to 47 s (24 atoms, 108 k-points, 2 steps) on 16 vCPUs, summing to 2.1 min.", "r²SCAN single point with band energies, 3 runs (24 atoms, spin-polarised): from 14 s (16 k-points, bands at 12 k-points) to 98 s (108 k-points, bands at 126 k-points) on 16 vCPUs (Intel Xeon), summing to 2.8 min.", "r²SCAN+SOC single point with band energies (24 atoms, 16 k-points, bands at 12 k-points): 49 s on 16 vCPUs (Intel Xeon).", "Together these used 2.5 vCPU-hours."]}}